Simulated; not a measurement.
{"formula": "La2NiRhO6", "space_group": "C2/m", "property": "Bader charges", "method": {"name": "r²SCAN+U (U = 2.4 eV on Ni), with Bader's analysis of the density", "program": "our DFT code", "known_error": "In our tests on over 100 crystals, our DFT code's and VASP's mean charges of an element differed by 0.01 e in the median, and by about 0.3 e at most, in perchlorates, where our DFT code's match a calculation with all the electrons."}, "notes": ["A Bader charge is not an oxidation state: in a salt it's usually smaller, and in an alloy it also counts how the atoms share the space.", "Our own script averages the atoms' charges, and gives any maximum of the density on a bond between two like atoms of a non-metal or metalloid to those atoms.", "Electrons between the atoms, as in an electride, count as an atom's unless the density has a maximum there.", "The remaining notes are on the crystal's structure and ground state.", "r²SCAN+U can choose the wrong magnetic order, or give one to a crystal that really has none."], "caution": "The crystal's structure or ground state is in some doubt; see the notes after the results.", "values": {"mean_charges_e": {"La": 2.16, "Ni": 1.35, "Rh": 1.58, "O": -1.21}, "mean_basin_volumes_Å3": {"La": 17.6, "Ni": 8.2, "Rh": 10.5, "O": 11.4}}, "structure": {"cell": {"a": 9.726, "b": 5.464, "c": 5.611, "beta": 124.9}, "sites": [["La", "4i", 0.2508, 0, 0.7438], ["Ni", "2a", 0, 0, 0], ["Rh", "2d", 0, 0.5, 0.5], ["O", "4i", 0.2513, 0, 0.1628], ["O", "8j", 0.0512, 0.2509, 0.307]], "relaxed_in": "r²SCAN+U (U = 2.4 eV on Ni)", "starting_structure": "a calculated one from the Open Quantum Materials Database"}, "ground_state": {"method": "r²SCAN+U", "program": "our DFT code", "energy_above_hull_meV_per_atom": 10, "magnetic_order": "ferromagnetic", "kind_of_order_is_decided_in_this_method": false}, "notes_on_the_results": {"notes": ["The remaining notes are on the crystal's structure and ground state.", "The crystal's relaxation began in space group R-3 with 10 atoms in the primitive cell, and didn't keep that symmetry.", "The crystal lies 10 meV per atom above another structure of this formula, one from the Materials Project in space group P2_1/c.", "The magnetic order is undecided, since the lowest states are too close to rank with confidence.", "The crystal comes out as a metal with its U, which suits insulators: a U favours moments, and an order of charges or orbitals that would open a gap can be missed.", "The ground state leaves out spin–orbit coupling, which is strong on Rh, and can change or remove the moments, and with them the order and any gap."]}, "run_times": {"this_property": ["Our DFT code, r²SCAN+U single point with Bader charges (40 atoms, 200 k-points, spin-polarised): 3.5 min on 32 vCPUs (AMD EPYC)."]}}